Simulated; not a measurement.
{"formula": "Co2ScSbO6", "space_group": "R3", "property": "band gap and magnetic moments under pressure", "method": {"name": "r²SCAN+U (U = 2.3 eV on Co), from cells of slightly less and more volume with the shape and atoms relaxed, at 0 K", "program": "dft", "known_error": "In our tests of r²SCAN on nine mostly stiff crystals without moments, the gap's dE/d ln V was on average 1.0 eV from the measured one and its dE/dP 7 meV per GPa, though a soft crystal's error per GPa can be many times that, and those tests say nothing of a magnet's slopes."}, "notes": ["The slopes leave out spin–orbit coupling, which can change them.", "The remaining notes are on the crystal's structure and ground state.", "In our tests on oxides, the gap in r²SCAN with a U missed measured ones by 0.5 eV on average, and was about as often too wide as too narrow.", "r²SCAN+U can choose the wrong magnetic order, or give one to a crystal that really has none."], "caution": "Some of these results are doubtful; see the notes after them.", "structure": {"cell": {"a": 5.24, "c": 14.03}, "sites": [["Co", "3a", 0, 0, 0], ["Co", "3a", 0, 0, 0.4958], ["Sc", "3a", 0, 0, 0.2126], ["Sb", "3a", 0, 0, 0.7067], ["O", "9b", 0.0349, 0.3436, 0.776], ["O", "9b", 0.0439, 0.6777, 0.281]], "relaxed_in": "r²SCAN+U (U = 2.3 eV on Co)", "starting_structure": "a calculated one from the Alexandria database"}, "values": {"gap_slope_with_pressure_meV_per_GPa": null, "gap_slope_with_log_volume_eV": null, "least_direct_gap_slope_with_log_volume_eV": null, "log_moment_slope_with_log_volume": 0.08, "hydrostatic_bulk_modulus_GPa": 188}, "ground_state": {"method": "r²SCAN+U", "program": "dft", "energy_above_hull_meV_per_atom": 6, "band_gap_eV": 2.8, "band_gap_with_spin_orbit_eV": 2.79, "magnetic_order": "ferrimagnetic"}, "notes_on_the_results": {"notes": ["With 2% less and more volume (steps of 0.02 in ln V), and the shape and atoms relaxed, in the same magnetic order, the pressure changes by +3.91 and −3.59 GPa, which is a bulk modulus of 188 GPa. Each 1% of volume changes a by 0.29% and c by 0.42%.", "The r²SCAN+U gap changes by +21 meV when squeezed and by −31 meV when stretched. Those make no single slope. The squeezed side alone gives a dE/d ln V of −1.06 eV and the stretched side −1.55, and neither counts as a result.", "The least direct gap changes by +27 meV when squeezed and by −36 meV when stretched. Those make no single slope. The squeezed side alone gives a dE/d ln V of −1.33 eV and the stretched side −1.79, and neither counts as a result.", "The integral of the spin density's size, which is 0.58 μB per atom, changes by −0.17% when squeezed and by +0.16% when stretched, so d ln m/d ln V is 0.08.", "The remaining notes are on the crystal's structure and ground state.", "Its opposed Co moments are equal, as in an antiferromagnet, and it counts as ferrimagnetic only because no symmetry relates their sites."]}, "run_times": {"this_property": ["r²SCAN+U relaxation in a fixed cell, 5 runs (10 atoms, 7×7×7 k-mesh, spin-polarised): from 26 s (2 steps) to 80 s (6 steps) on 16 vCPUs (Intel Xeon), summing to 3.9 min.", "r²SCAN+U single point with band energies, 3 runs (10 atoms, 7×7×7 k-mesh, bands at 51 k-points, spin-polarised): 9 to 20 s each on 16 vCPUs (Intel Xeon), summing to 47 s.", "Together these used 74 vCPU-minutes."]}}